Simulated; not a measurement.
{"formula": "Ti2MnGa", "space_group": "P4/mmm", "property": "optical response and colour of a metal", "method": {"name": "r²SCAN", "program": "dft", "known_error": "In our tests on 21 metals, its reflectance near 633 nm missed the measured one by 4 percentage points in the median, but by 19 to 28 in copper, TiN and AuAl₂, and in an earlier test by 38 in VN."}, "notes": ["The spectrum is that of independent particles, without local fields or spin–orbit coupling. The free electrons' damping isn't calculated, but taken as 0.1 eV. The transitions between bands are smeared by 0.1 eV, and their lifetimes, which would smooth peaks and dips, are left out.", "A reflectance is a flat surface's at normal incidence, and the colour is that of its mirror reflection in daylight. They and ε are means over polarisations. The film is free-standing and has that mean ε, and the sunlight is AM1.5G. The sphere is far smaller than the wavelength, and a value for a range is a mean over photon energy.", "The lowest plasmon is taken as the first energy at which ε₁ rises through zero with an ε₂ under 2, or under 5 if that zero is sharp. The strongest peak of energy loss can lie far higher. Over 8 eV ε₁ often grazes zero, so the plasmon can be many eV wide, and another zero could have counted. Its energy hasn't been tested against measurement."], "structure": {"cell": {"a": 3.064, "c": 6.057}, "sites": [["Ti", "2g", 0, 0, 0.2301], ["Mn", "1c", 0.5, 0.5, 0], ["Ga", "1d", 0.5, 0.5, 0.5]], "relaxed_in": "r²SCAN", "starting_structure": "a calculated one from the Open Quantum Materials Database"}, "values": {"unscreened_plasma_energy_of_free_electrons_eV": 2.62, "least_unscreened_plasma_energy_over_polarisations_eV": 2.57, "polarisation_of_plasmon_and_onset": "none, as they are those of the mean ε", "lowest_plasmon_eV": 15.81, "interband_onset_eV": null, "reflectance_percent": {"450 nm": 60, "550 nm": 57, "633 nm": 53, "650 nm": 53}, "permittivity_at_633_nm": {"ε1": 17, "ε2": 26}, "interband_ε2": {"0.5 eV": 34, "0.75 eV": 26, "1 eV": 22, "1.25 eV": 21, "1.5 eV": 26, "2 eV": 26, "3 eV": 28, "5 eV": 9.2}, "colour_CIELAB": {"L*": 80, "a*": -2, "b*": -3, "C*": 4}, "sunlight_absorbed_by_an_opaque_piece_percent": 45, "daylight_through_a_10_nm_film_percent": 13, "width_of_hyperbolic_range_eV": 0.0, "absorption_of_a_small_sphere_in_water_um2_per_um3": {"400 to 700 nm": 7.2, "700 to 1350 nm": 3.0}, "mean_interband_ε2_from_800_to_2500_nm": 25}, "ground_state": {"method": "r²SCAN", "program": "dft", "energy_above_hull_meV_per_atom": 18, "magnetic_order": "none"}, "notes_on_the_results": {"notes": ["The free electrons' plasma energy is 2.62 eV (2.6 across c and 2.7 along c). The mean ε₁ first rises through zero at 0.41 eV, but with an ε₂ of 48 that is too damped to count as a plasmon. The lowest zero that is sharp, or has little loss, is the plasmon at 15.81 eV.", "Up to 8 eV, the mean ε₂ of the transitions between bands has a local peak of 37 at 2.4 eV. It is already over 1 at 0.3 eV, the lowest energy that is looked at, so no onset is given. A clear window, in which it stays under 1 just above the plasmon, is looked for only where the plasmon lies under 5 eV.", "At 633 nm, depending on the polarisation, it reflects 54% across c and 52% along c, a contrast of 3 points by the unrounded values.", "The absorption of a small sphere of it in water has no strong, clear peak between 0.5 and 5 eV, but rises to 60 μm² per μm³ by 5 eV. The sphere's plasmon needs ε₁ near −3.5 and a small ε₂.", "From 2.81 eV to 2.89 eV, ε₁ is negative for one polarisation and positive for another. But to count as hyperbolic it has to be larger in size than ε₂ in both, and no such range is 0.05 eV wide. Within that stretch it comes nearest at 2.83 eV, where ε is 0.65 + 29i across c and −0.74 + 34i along c.", "The remaining notes are on the crystal's structure and ground state.", "The crystal lies 18 meV per atom above another structure of this formula, one from the Materials Project in space group F-43m."]}, "run_times": {"this_property": ["r²SCAN single point with independent-particle optics (4 atoms, 980 k-points, 34 empty bands): 12 min on 4 vCPUs (AMD EPYC)."]}}